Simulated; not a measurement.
{"formula": "YAgBi2", "space_group": "P4/nmm", "property": "surface energy and work function", "of": {"face": "(0 0 1)", "termination": "half a plane of Bi, with Y at 2.55 Å beneath it as cut"}, "method": {"name": "r²SCAN+rVV10 on a slab", "program": "dft", "known_error": "In our r²SCAN tests, work functions were 0.2 eV too low on average and up to 0.7 (37 faces of 16 crystals), and five elements' mean surface energies within 21% of measurement; compounds' are untested."}, "notes": ["The surface stress is rough: in our test on one face of a metal, it went from 0.8 to 1.9 N/m with the mesh and the thickness.", "The cut leaves half of one plane on each side, and a face that ends in a whole plane can have very different values.", "The cut breaks 20.1 Y–Bi (3.39 Å) and 10.1 Bi–Bi (3.15 Å) bonds per nm², for the two new faces together.", "The slab is bare and stoichiometric. A learned potential (PET-OMat) chose its cut and starting positions, from which r²SCAN+rVV10 relaxed it. A reconstruction may have been missed, and no other thickness was tried.", "The values leave out spin–orbit coupling."], "values": {"surface_energy_J_per_m2": 0.76, "work_function_eV": 4.45, "tensile_surface_stress_averaged_over_directions_N_per_m": 1.2, "outer_atoms_move_out_from_slab_middle_A": {"Bi": {"least": -0.24, "greatest": 0.06}}}, "structure": {"origin_choice": 2, "cell": {"a": 4.46, "c": 10.436}, "sites": [["Y", "2c", 0.25, 0.25, 0.2556], ["Ag", "2a", 0.75, 0.25, 0], ["Bi", "2b", 0.75, 0.25, 0.5], ["Bi", "2c", 0.25, 0.25, 0.8135]], "relaxed_in": "r²SCAN+rVV10", "starting_structure": "a calculated one, made by putting other elements into a structure from the Materials Project or the Crystallography Open Database and relaxing it with the learned potential PET-OMat", "slab": {"atoms": 32, "thickness_A": 20.9, "surface_cell": {"a": 4.46, "b": 8.92, "gamma": 90.0}}}, "ground_state": {"method": "r²SCAN+rVV10", "program": "dft", "energy_above_hull_meV_per_atom": 36, "magnetic_order": "none"}, "notes_on_the_results": {"notes": ["Another cut of this face gives 0.84 J/m², as the mean of its two sides.", "The remaining notes are on the crystal's structure and ground state.", "Spin–orbit coupling takes the ground state's density of states at the Fermi level from 0.36 to 0.28 per eV per atom."]}, "run_times": {"this_property": ["The learned potential PET-OMat, first guess at the structure, which DFT may not use (8 atoms): 8 s on 4 vCPUs (Intel Xeon).", "The learned potential PET-OMat, screening and relaxations of candidate slabs, 3 runs (at most 112 atoms): from 32 s (1 face) to 4.2 min (13 faces) on 16 vCPUs, summing to 5.3 min.", "r²SCAN+rVV10 relaxation in a fixed cell (16 atoms, 81 k-points, cell with vacuum, 5 steps): 5 s on one H100 GPU.", "r²SCAN+rVV10 relaxation in a fixed cell (32 atoms, 45 k-points, cell with vacuum, 6 steps): 41 s on 16 vCPUs (AMD EPYC).", "r²SCAN+rVV10 single point, 3 runs: from 44 s (8 atoms, 1,183 k-points) to 2.1 min (16 atoms, 637 k-points) on 4 vCPUs, summing to 4.1 min.", "r²SCAN+rVV10 single point (32 atoms, 91 k-points, cell with vacuum): 51 s on 16 vCPUs (AMD EPYC).", "r²SCAN+rVV10 relaxation in a fixed cell, 2 runs (24 atoms, 36 k-points, cell with vacuum): 23 s (5 steps) and 47 s (7 steps) on 16 vCPUs (AMD EPYC).", "r²SCAN+rVV10 single point, 4 runs: from 11 s (8 atoms, 1,040 k-points) to 83 s (24 atoms, 65 k-points, cell with vacuum) on 16 vCPUs, summing to 2.3 min.", "Together these used 3.0 vCPU-hours and 5 s of an H100.", "These runs were for 4 cuts of its faces together."]}}